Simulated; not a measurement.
{"formula": "Am(IO3)3", "space_group": "P2_1/c", "property": "effective masses", "method": {"name": "r²SCAN without spin–orbit coupling or phonons, as the bare bands' conductivity masses, averaged over each edge's carriers at 300 K", "program": "The DFT code and BoltzTraP2 26.3.1"}, "notes": ["A carrier's mass is the harmonic mean over directions.", "The distance to the next band is the least at one k-point, among the states within 0.1 eV of the edge.", "A density-of-states mass is that of one band with both spins which would hold as many carriers.", "The moments are held in their order, which a real crystal may have lost at 300 K. Another order, even of nearly the same energy, can halve or double a heavy mass.", "Values are capped at 50 mₑ. A heavier mass is only rough, and the interpolation's noise can make it far too light.", "In reality an actinide's 5f bands are much changed by spin–orbit coupling and by correlation, which are left out, so the figures for any edge that is made of them are only a rough guide.", "Coordinates of k are in the reciprocal axes of the conventional cell.", "The remaining notes are on the crystal's structure and ground state.", "Nearly all the compounds of Am from which the hull is built are copies of like elements' compounds, so a missing competing phase is likelier than usual.", "A partly filled 5f shell has several states in r²SCAN, and a calculation can end in one that is up to 0.1 eV per atom above the lowest, with another gap and another ranking of the magnetic orders. In our tests against measurement, r²SCAN bound trivalent americium too weakly, by about 0.8 eV for each Am atom, and tetravalent by 0.4. So it can make americium divalent where it really isn't.", "The ground state's moments on americium are the spins alone, without the orbital moments that spin–orbit coupling brings. In trivalent americium, the usual kind, the orbital moment cancels the spin, so americium may really have no moment.", "r²SCAN puts the filled 5f levels of americium too high and the empty ones too low, so the real gap may be much wider than r²SCAN's, as it was by 1.5 to 2 eV in our tests of three dioxides.", "The ground state's band edges weren't searched for again with spin–orbit coupling, so its gap with that may be too wide. The ground state's two gaps alone don't show whether spin–orbit coupling has inverted the bands.", "With spin–orbit coupling a gap in r²SCAN is usually too narrow, unless the bands are inverted, so it needn't be nearer the real one than the gap without.", "r²SCAN can choose the wrong magnetic order, or give one to a crystal that really has none."], "caution": "Some of these results are doubtful; see the notes after them.", "structure": {"cell": {"a": 7.242, "b": 8.634, "c": 13.559, "beta": 99.94}, "sites": [["Am", "4e", 0.1758, 0.2421, 0.1444], ["I", "4e", 0.1727, 0.7077, 0.1129], ["I", "4e", 0.2696, 0.0184, 0.8902], ["I", "4e", 0.3268, 0.5422, 0.8597], ["O", "4e", 0.0228, 0.523, 0.3855], ["O", "4e", 0.0282, 0.1725, 0.4838], ["O", "4e", 0.148, 0.6898, 0.8257], ["O", "4e", 0.1613, 0.5307, 0.1838], ["O", "4e", 0.2409, 0.2051, 0.8269], ["O", "4e", 0.3207, 0.0729, 0.0206], ["O", "4e", 0.3381, 0.029, 0.2348], ["O", "4e", 0.3611, 0.6623, 0.046], ["O", "4e", 0.4748, 0.1694, 0.6325]], "relaxed_in": "r²SCAN", "starting_structure": "a measured one from the Crystallography Open Database"}, "values": {"electron_mass_mₑ": 27, "electron_masses_by_direction_mₑ": {"at 2° from a": 13, "along b": "over 50", "at 2° from the normal to the ab plane": "over 50"}, "electron_density_of_states_mass_mₑ": 12, "effective_density_of_conduction_states_at_300_K_per_cm3": 9.9e+20, "conduction_bottom_at": "zone-boundary point k = (0, 0.5, 0.5)", "distance_to_the_next_conduction_band_of_its_spin_eV": 0.0, "distance_to_the_conduction_bottom_of_the_other_spin_eV": 1.54, "hole_mass_mₑ": 47, "hole_masses_by_direction_mₑ": {"along b": 35, "at 3° from c": 37, "at 3° from the normal to the bc plane": "over 50"}, "hole_density_of_states_mass_mₑ": 11, "effective_density_of_valence_states_at_300_K_per_cm3": 9.5e+20, "valence_top_at": "Γ", "distance_to_the_next_valence_band_of_its_spin_eV": 0.0, "distance_to_the_valence_top_of_the_other_spin_eV": 1.89}, "ground_state": {"method": "r²SCAN", "program": "dft", "energy_above_hull_meV_per_atom": 0, "magnetic_order": "ferromagnetic", "kind_of_order_is_decided_in_this_method": false}, "notes_on_the_results": {"notes": ["The conduction band comes within 0.02 eV of its bottom at Γ too.", "Electrons, whose edge lies at the zone-boundary point k = (0, 0.5, 0.5): 13.1 mₑ at 2° from a, 55 along b and 56 at 2° from the normal to the ab plane, with a harmonic mean of 26.7. Their band comes within 0.02 eV of that edge at Γ, where the gap counts as direct. Their density-of-states mass, that of one band with both spins which would hold as many carriers as all their valleys do, is 11.6 mₑ. Two bands of one spin meet at the edge, to within 5 meV. The other spin's edge lies about 1.54 eV higher.", "Holes, whose edge lies at Γ: 34.7 mₑ along b, 36.6 at 3° from c and 140 at 3° from the normal to the bc plane, with a harmonic mean of 47.5. Their density-of-states mass, that of one band with both spins which would hold as many carriers as all their valleys do, is 11.3 mₑ. At the edge's own wavevector, the next band of its spin lies 0.03 eV lower. Among the states within 0.1 eV of the edge, that vertical distance falls to zero. The other spin's edge lies about 1.89 eV lower.", "HSE06 puts a band edge in another valley, so the masses may differ from these.", "The gap of these bands, 0.71 eV, is well under HSE06's, 3.43, so their edges may be other states than the real ones, or have other shapes.", "The interpolation failed our checks on a uniform k-mesh of 75 points, so these masses are from one of 192, with any finer points near the band edges.", "A check of the slopes at some points suggests that the interpolation makes the electrons about 9% too heavy.", "The remaining notes are on the crystal's structure and ground state.", "One structure of this formula that might lie lower, AmI₃O₉ (a second form in space group P2_1/c, with 52 atoms in its primitive cell), went uncalculated, so the energy above the hull may be too low.", "The magnetic order is undecided, since the lowest states are too close to rank with confidence."], "on_the_method": {"known_error": "We have no test on magnets or on bands as narrow as its electrons' and holes', whose masses depend strongly on the functional, and whose real carriers often hop as small polarons."}}, "run_times": {"this_property": ["r²SCAN single point with band energies, 15 runs (52 atoms, 64 k-points, spin-polarised): from 4.8 min (bands at 64 k-points) to 20 min (bands at 160 k-points) on 16 vCPUs, summing to 3.2 h.", "BoltzTraP2, band interpolation and Boltzmann transport, 2 runs (52 atoms, 18 bands): 5 s (42 irreducible k-points) and 6 s (337 irreducible k-points) on 4 vCPUs (AMD EPYC).", "Together these used 51 vCPU-hours."]}}